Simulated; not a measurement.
{"formula": "AlRhNpO6", "space_group": "P4_2nm", "property": "magnetic ground state among collinear orders", "method": {"name": "r²SCAN+U (U = 1 eV on Np)", "program": "dft", "known_error": "Our tests don't give its error for the magnetic order of a compound of Np or Pu, and it can choose the wrong order, or give one to a crystal that really has none."}, "notes": ["The moments are spins alone, and a site's is that within a sphere whose radius is about 0.4 of its atom's shortest bond.", "A label such as O1 counts that element's sites, in the structure's order.", "The values with spin–orbit coupling rest on a further run, with no atom moved and the spins started along c. All the others leave it out. A small change in an actinide's spin doesn't show that the coupling matters little.", "The moments on neptunium are the spins alone, without the orbital moment, which opposes the spin and is usually as large or larger. The real moments on neptunium, and their order, may be quite different, or they may vanish."], "caution": "Some of these results are doubtful; see the notes after them.", "values": {"magnetic_order": "antiferromagnetic", "kind_of_order_is_decided_in_this_method": true, "net_moment_μB_per_formula_unit": 0.0, "site_moments_μB": {"Np": [1.1, -1.1], "O1": [0.04, -0.04], "O2": [0.05, -0.05], "O3": [0.06, -0.06]}, "with_spin_orbit": {"sizes_of_spin_moments_μB": {"Np": 1.01}}, "without_it_on_the_same_k_points": {"sizes_of_spin_moments_μB": {"Np": 1.1}}, "list_of_orders": [{"order": "the ground state's order (spins opposed in half of the Np–Np pairs at 4.67 Å and half at 5.65 Å)", "energy_meV_per_magnetic_atom": -2.6}, {"order": "spins opposed in all of the Np–Np pairs at 4.67 Å and half at 5.65 Å", "energy_meV_per_magnetic_atom": -2.1}, {"order": "spins opposed in none of the Np–Np pairs at 4.67 Å and all at 5.65 Å", "energy_meV_per_magnetic_atom": -1.9}, {"order": "spins opposed in none of the Np–Np pairs at 4.67 Å and half at 5.65 Å", "energy_meV_per_magnetic_atom": -0.9}, {"order": "parallel spins", "energy_meV_per_magnetic_atom": 0}]}, "structure": {"cell": {"a": 4.672, "c": 9.162}, "sites": [["Al", "2a", 0, 0, 0], ["Rh", "2a", 0, 0, 0.3336], ["Np", "2a", 0, 0, 0.6641], ["O", "4c", 0.1837, 0.1837, 0.158], ["O", "4c", 0.1932, 0.1932, 0.8424], ["O", "4c", 0.2084, 0.2084, 0.4967]], "relaxed_in": "r²SCAN+U (U = 1 eV on Np)", "starting_structure": "a calculated one from the Alexandria database"}, "ground_state": {"method": "r²SCAN+U", "program": "dft", "energy_above_hull_meV_per_atom": 69}, "notes_on_the_results": {"notes": ["By their coarse meshes of k-points, the list's energies can be several meV off.", "Spins are opposed in half of the Np–Np pairs at 4.67 Å and in half at 5.65 Å. The spins form (100) layers 2.3 Å apart, two up and two down.", "This is the lowest state found from eight collinear starts. The list's distances and energies, per Np, are from rougher runs with fewer k-points, on the structure relaxed from parallel spins. With the full k-points, and relaxed only where that promised a gain, this state lies 2.6 meV per Np below parallel spins. Relaxing this order promised next to no gain, so its structure is the one to which the parallel start relaxed. The list leaves out the state without moments, which lies at +892.", "The electrons with a U may settle in several states, and this is the lowest that a search found in this cell."]}}